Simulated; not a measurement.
{"formula": "KTiBr4", "space_group": "P-1", "property": "effective masses", "method": {"name": "r²SCAN+U+rVV10 without spin–orbit coupling or phonons, as the bare bands' conductivity masses, averaged over each edge's carriers at 300 K", "program": "The DFT code and BoltzTraP2 26.3.1"}, "notes": ["A carrier's mass is the harmonic mean over directions.", "The distance to the next band is the least at one k-point, among the states within 0.1 eV of the edge.", "The moments are held in their order, which a real crystal may have lost at 300 K. Another order, even of nearly the same energy, can halve or double a heavy mass.", "Values are capped at 50 mₑ. A heavier mass is only rough, and the interpolation's noise can make it far too light.", "These masses can depend strongly on the U, and with the same U two codes differed by a quarter in one of our tests. Real carriers in such a crystal may hop as small polarons, which are left out.", "The remaining notes are on the crystal's structure and ground state.", "In our tests on five chlorides and bromides, the gap in r²SCAN with a U was up to 1.5 eV too narrow.", "r²SCAN+U+rVV10 can choose the wrong magnetic order, or give one to a crystal that really has none.", "A U can give moments to a compound with one d electron that really has none, as it does the metal SrVO₃, and VO₂, whose ions really pair.", "With a U, an order of the d orbitals can distort a crystal far more than it really does."], "caution": "Some of these results are doubtful; see the notes after them.", "structure": {"cell": {"a": 6.812, "b": 7.746, "c": 7.892, "alpha": 104.75, "beta": 106.65, "gamma": 97.83}, "sites": [["K", "2i", 0.0887, 0.3535, 0.2401], ["Ti", "2i", 0.4966, 0.9948, 0.25], ["Br", "2i", 0.248, 0.0582, 0.95], ["Br", "2i", 0.2495, 0.0547, 0.4535], ["Br", "2i", 0.3207, 0.6629, 0.1147], ["Br", "2i", 0.3372, 0.6653, 0.6323]], "relaxed_in": "r²SCAN+U+rVV10 (U = 1.4 eV on Ti)", "starting_structure": "a calculated one from the Alexandria database"}, "values": {"electron_mass_mₑ": 30, "electron_masses_by_direction_mₑ": {"along c": 11, "at 9° from the normal to the bc plane": "over 50", "at 18° from b": "over 50"}, "electron_density_of_states_mass_mₑ": 17, "effective_density_of_conduction_states_at_300_K_per_cm3": 1.7e+21, "distance_to_the_next_conduction_band_of_its_spin_eV": 0.0, "hole_mass_mₑ": 3.0, "hole_masses_by_direction_mₑ": {"along c": 1.2, "at 13° from the normal to the bc plane": 5.4, "normal to the ac plane": "over 50"}, "hole_density_of_states_mass_mₑ": 5.5, "effective_density_of_valence_states_at_300_K_per_cm3": 3.2e+20, "distance_to_the_next_valence_band_of_its_spin_eV": 0.0}, "ground_state": {"method": "r²SCAN+U+rVV10", "program": "dft", "energy_above_hull_meV_per_atom": 10, "magnetic_order": "antiferromagnetic", "kind_of_order_is_decided_in_this_method": false}, "notes_on_the_results": {"notes": ["Electrons: 10.7 mₑ along c, 360 at 9° from the normal to the bc plane and 460 at 18° from b, with a harmonic mean of 30.4. Their density-of-states mass, with all bands and valleys, is 16.8 mₑ. At the edge's own wavevector, the next band of its spin lies 0.05 eV higher. Among the states within 0.1 eV of the edge, that vertical distance falls to zero.", "Holes: 1.23 mₑ along c, 5.43 at 13° from the normal to the bc plane and over 2300 normal to the ac plane, with a harmonic mean of 3.01. Their density-of-states mass, with all bands and valleys, is 5.45 mₑ. At the edge's own wavevector, the next band of its spin lies 0.06 eV lower. Among the states within 0.1 eV of the edge, that vertical distance falls to zero.", "The magnetic cell is twice as large as the crystal's primitive cell. That folds the bands, so the next band can be the same one, brought from another wavevector.", "A check of the slopes at some points suggests that the interpolation makes the electrons about 11% too heavy.", "The remaining notes are on the crystal's structure and ground state.", "The crystal's relaxation began in space group C2/c with 12 atoms in the primitive cell, and didn't keep that symmetry."], "on_the_method": {"known_error": "We have no test on magnets or on bands as narrow as its electrons' and holes', whose masses depend strongly on the functional and the U, and whose real carriers often hop as small polarons."}}, "run_times": {"this_property": ["r²SCAN+U+rVV10 single point with band energies, 6 runs (24 atoms, 64 k-points, spin-polarised): from 29 s (bands at 1 k-point) to 2.7 min (bands at 320 k-points) on 16 vCPUs (Intel Xeon), summing to 11 min.", "BoltzTraP2, band interpolation and Boltzmann transport (24 atoms, 12 bands, 566 irreducible k-points): 5 s on 4 vCPUs (Intel Xeon).", "Together these used 2.9 vCPU-hours."]}}